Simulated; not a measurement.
{"formula": "W3MoSe8", "space_group": "P-6m2", "property": "Seebeck coefficient against doping and temperature", "of": {"carriers": "electrons"}, "method": {"name": "Boltzmann equation at a constant relaxation time, on HSE06's bands with spin–orbit coupling, as our own script fitted them to its levels and r²SCAN's", "program": "The DFT code and BoltzTraP2 26.3.1", "known_error": "In our tests on 16 doped crystals with gaps under 1 eV in r²SCAN, it missed 66 measured coefficients by 20 μV/K in the median, and nine in ten by under 70. Our checks add no k-points between the lines that a note describes, so a value can occasionally be off by several times what they show, above all where many bands cross near an edge, as in a supercell."}, "notes": ["Each mass is that of one parabolic band with as many electrons and the same conductivity or Seebeck coefficient.", "The values without an axis are for grains of all orientations side by side.", "While one sign of carrier conducts, the coefficient depends on how the relaxation time changes with energy, and not on its length. The second set of values has scattering in proportion to the density of states, which in doped crystals missed measurements by more, nearly always falling short, and sometimes had the wrong sign.", "The highest power factor is sought among the dopings of 10¹⁷ to 10²¹ per cm³ that give the coefficient the carriers' own sign, and leave the Fermi level within 0.5 eV of the gap.", "Doping only moves the Fermi level in the static crystal's bands, which is crude at 10²¹ per cm³. Phonon drag and polarons are left out, and whether the crystal can be so doped or so heated isn't calculated."], "caution": "The crystal's structure or ground state is in some doubt; see the notes after the results.", "structure": {"cell": {"a": 3.301, "c": 26.271}, "sites": [["W", "1a", 0, 0, 0], ["W", "2h", "1/3", "2/3", 0.2502], ["Mo", "1b", 0, 0, 0.5], ["Se", "2g", 0, 0, 0.1869], ["Se", "2g", 0, 0, 0.3136], ["Se", "2h", "1/3", "2/3", 0.0634], ["Se", "2h", "1/3", "2/3", 0.4369]], "relaxed_in": "r²SCAN+rVV10", "starting_structure": "an ordered model of a disordered alloy, made by putting other elements into a structure from the Materials Project or the Crystallography Open Database and relaxing it with the learned potential PET-OMat"}, "values": {"net_doping_per_cm3": [1e+18, 1e+19, 1e+20, 1e+21], "seebeck_coefficient_microvolt_per_K": {"300 K": [-535, -342, -171, -47], "600 K": [-643, -446, -254, -96], "900 K": [-698, -504, -309, -136]}, "seebeck_coefficient_with_scattering_by_density_of_states_microvolt_per_K": {"300 K": [-421, -229, -89, -20], "600 K": [-554, -358, -178, -45], "900 K": [-617, -426, -235, -73]}, "seebeck_coefficient_by_axis_microvolt_per_K": {"a": {"300 K": [-532, -340, -173, -46], "600 K": [-645, -447, -256, -94], "900 K": [-697, -504, -309, -133]}, "c": {"300 K": [-563, -362, -155, null], "600 K": [-628, -430, -235, -122], "900 K": [-700, -504, -311, null]}}, "conductivity_over_relaxation_time_1e18_per_ohm_m_s": {"300 K": [0.051, 0.5, 4.6, 31], "600 K": [0.04, 0.4, 3.8, 30], "900 K": [0.034, 0.33, 3.3, 27]}, "conductivity_over_relaxation_time_by_axis_1e18_per_ohm_m_s": {"a": {"300 K": [0.069, 0.68, 6.1, 45], "600 K": [0.055, 0.54, 5.2, 41], "900 K": [0.046, 0.46, 4.5, 37]}, "c": {"300 K": [0.014, 0.14, 1.5, null], "600 K": [0.011, 0.11, 1.0, 6.6], "900 K": [0.0087, 0.087, 0.84, null]}}, "undoped_seebeck_coefficient_microvolt_per_K": {"600 K": -131, "900 K": -27}, "undoped_seebeck_coefficient_with_scattering_by_density_of_states_microvolt_per_K": {"600 K": 103, "900 K": 198}, "undoped_seebeck_coefficient_by_axis_microvolt_per_K": {"a": {"600 K": -93, "900 K": -1}, "c": {"600 K": -677, "900 K": -417}}, "undoped_conductivity_over_relaxation_time_1e18_per_ohm_m_s": {"600 K": 2.5e-05, "900 K": 0.0032}, "undoped_conductivity_over_relaxation_time_by_axis_1e18_per_ohm_m_s": {"a": {"600 K": 3.5e-05, "900 K": 0.0045}, "c": {"600 K": 4.8e-06, "900 K": 0.00058}}, "undoped_carriers_of_each_sign_per_cm3": {"600 K": 340000000000000.0, "900 K": 4.8e+16}, "fermi_level_above_the_conduction_band_bottom_eV": {"300 K": [-0.09, -0.03, 0.05, 0.2], "600 K": [-0.25, -0.13, 0.0, 0.19], "900 K": [-0.44, -0.26, -0.07, 0.16]}, "conductivity_mass_in_electron_masses": {"300 K": [0.55, 0.56, 0.62, 0.9], "600 K": [0.71, 0.71, 0.74, 0.95], "900 K": [0.84, 0.84, 0.87, 1.0]}, "seebeck_mass_in_electron_masses": {"300 K": [1.4, 1.4, 1.6, 1.6], "600 K": [1.6, 1.6, 1.6, 1.7], "900 K": [1.7, 1.7, 1.7, 1.8]}, "highest_power_factor_over_relaxation_time_1e10_W_per_m_K2_s": {"300 K": 14, "600 K": 31, "900 K": 50}, "doping_at_that_power_factor_per_cm3": {"300 K": 2e+20, "600 K": 4e+20, "900 K": 7e+20}, "seebeck_coefficient_at_that_power_factor_microvolt_per_K": {"300 K": -141, "600 K": -156, "900 K": -156}, "gap_of_these_bands_eV": 1.3}, "ground_state": {"method": "r²SCAN+rVV10", "program": "dft", "energy_above_hull_meV_per_atom": 1, "magnetic_order": "none"}, "notes_on_the_results": {"notes": ["The bands are r²SCAN's, corrected by a fit to HSE06's own levels at 35 k-points. Near the edges the fit misses a point that is left out of it by about 3 meV, on average.", "The bands have a gap of 1.30 eV, against a gap of 0.99 eV in r²SCAN with spin–orbit coupling.", "The sums count the calculated bands' states within 1.2 eV of the band edges, with BoltzTraP2's limit on the Fermi function's argument (fd._FD_XMAX) set to 60. For the second set, our script finds the mean squared velocity at each energy in bins of 0.005 meV, on up to eight randomly shifted k-meshes.", "BoltzTraP2 interpolated the bands from 207 k-points that symmetry leaves distinct, and misses further points near the edges by about 1 meV. The crystal's lattice planes lie up to 26.3 Å apart, so each k-point near a band edge was put on a line of 16 across the zone, at right angles to those planes. As a check, the sums were repeated with lines of half as many, and with a Fourier series that is smoother from one line to the next, each time with other random shifts. That changes the given tables of Seebeck coefficients and conductivities by 5% or less, with a coefficient's size taken as at least 86 μV/K and at most 500. Any that it changes by over 5%, or doesn't give, is null, as is an axis's coefficient wherever its conductivity is. So is any mass or power factor that rests on one, or itself changes by over 10%, or whose best doping isn't settled.", "The undoped values hang on the gap, and the coefficient above all on the assumption that electrons and holes have the same relaxation time. At 600 and 900 K the two sets disagree even in its sign, so the bands alone don't settle it. At 600 and 900 K they hold only for a perfect crystal, since a real one's defects can outnumber so few carriers. At 300 K so few carriers cross the gap that they aren't given.", "The remaining notes are on the crystal's structure and ground state.", "At its size, the gap in r²SCAN+rVV10 is typically 20 to 40% too narrow, by our tests, and can be under half the real one."]}, "run_times": {"this_property": ["r²SCAN single point, 2 runs (12 atoms): 10 s (49 k-points) and 24 s (242 k-points) on 4 vCPUs (AMD EPYC).", "r²SCAN single point with band energies, 2 runs (12 atoms, 49 k-points): 12 s (bands at 18 k-points) and 25 s (bands at 47 k-points) on 4 vCPUs (AMD EPYC).", "r²SCAN+SOC single point with band energies, 5 runs (12 atoms, 49 k-points): from 17 s (bands at 10 k-points) to 3.5 min (bands at 79 k-points) on 16 vCPUs, summing to 8.4 min.", "r²SCAN+SOC single point with band energies (12 atoms, 49 k-points, bands at 5 k-points): 39 s on 4 vCPUs (AMD EPYC).", "Gaussian-process model of a hybrid's correction to the bands, 3 runs: 1 to 2 s each on 4 vCPUs (AMD EPYC), summing to 5 s.", "HSE06+SOC single point with band energies, 5 runs (12 atoms, 25 k-points, bands at 6 k-points, light settings): 78 s to 1.8 min each on 32 vCPUs (AMD EPYC), summing to 7.3 min.", "BoltzTraP2, band interpolation and Boltzmann transport, 3 runs (12 atoms, 20 bands): from 24 s (115 irreducible k-points) to 76 s (207 irreducible k-points) on 4 vCPUs (AMD EPYC), summing to 2.8 min.", "Together these used 6.5 vCPU-hours."]}}